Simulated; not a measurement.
{"subject": "A step of wet etching: the Si–O bond of Si(OSiH₃)₂(O⁻)–OSiH₃, attacked in water by HF, with 3 further water molecules", "context": "The cluster is a free molecule that stands for one site of SiO₂ in an alkali, with no lattice to hold it. The etchant is met in dilute HF. Clusters and etchants are crossed systematically, so this needn't be a workable etch, and one step's rate isn't a film's etch rate.", "cluster_smiles": "[O-][Si:1](O[SiH3])(O[SiH3])[O:2][SiH3]", "etchant_smiles": "[FH:3]", "numbered_atoms": "1 is the centre, 2 leaves it, and 3 or an atom like it attacks. Protons on N, O, S and halogens are free to move, so the names are of the starting forms.", "total_charge": -1, "method": {"search": "A learned potential (OrbMol-v2), with a correction for the solvent that we fitted to DFT, searched at random for the complexes, intermediates and saddles, with protons passing directly or by way of the other molecules. It kept only paths on which the named etchant breaks the named bond, though a water may bind the centre too, and which leave the cluster's other bonds whole. So an attack by another of the molecules, on another bond or on a capping group may be faster. Most of that search ran on a quicker network that we taught to copy the potential, which then refined the lowest. All structures are closed shells, so no path by way of radicals, or of the solid's own electrons and holes, was searched.", "structures_and_vibrations": "B3LYP-D4 in PySCF, in a C-PCM continuum of water with SMD's radii (but at least 2 Å for metals), then converged the lowest candidates, followed each saddle downhill to both its ends by relaxations in short steps, and gave the vibrations, by differences of its forces. Its basis is def2-SVP on H to F, and def2-TZVP on heavier atoms without the main groups' f functions, with diffuse functions on N, chalcogens and halogens. Every structure, vibration and energy here is from DFT or beyond. ", "energies": "Final energies are single points by PySCF, in the def2-TZVPD basis with density fitting, in SMD's continuum of water at 25 °C, with SMD18's radii for Br and I and at least 2 Å for each metal. Elements past Kr have def2's scalar-relativistic core potentials, and there is no other relativity, no spin–orbit coupling and no counterpoise correction. The second continuum is C-PCM, with 1.2 times the van der Waals radii (1.32 Å for H, and at least 2.4 Å for metals) and no surface tensions. The values in a vacuum are on the same structures. There most ions with two or more negative charges don't bind their last electrons, which only the basis holds in. CCSD(T) is a composite estimate of its basis limit in a vacuum, with ωB97M-V's solvation energy added: Hartree–Fock in quadruple zeta, MP2's correlation extrapolated from triple and quadruple zeta (both by PySCF), and Psi4's DLPNO-CCSD(T) less its local MP2 in triple zeta, with its normal cut-offs, but for a tight one on pairs and looser ones on triples. The bases are jun-cc-pV(n+d)Z for H, B to F and Al to Cl, cc-pwCVnZ for the d block, and aug-cc-pwCVnZ less its highest diffuse shell for the heavier p block, with core potentials from Cu on. The d block's outer cores and the heavier p block's d shells are correlated, and other cores are frozen. On 14 small reactions of ours, the local approximation was 0.014 eV (0.6% of their mean size) from canonical CCSD(T) on average, and at most 0.04 eV (3%), and bound every complex a little too weakly.", "charges_and_bond_orders": "Charges, Wiberg's bond orders (both in intrinsic atomic orbitals) and frontier levels are ωB97M-V's in SMD. Atoms are numbered by their lines in that point's own structure, and angles are in degrees.", "free_energies": "A free energy adds to each method's energy the zero-point and thermal terms of a rigid rotor and harmonic oscillator, with Grimme's free-rotor entropy for soft modes, at 1 mol/L. Each state is the lowest arrangement that was found for it, with no symmetry number or entropy of conformers, so values are for one bond. Changes of conformer and of hydrogen bonds, the moves of protons away from an intermediate's centre or within the reactants' and products' complexes, and a metal's uptake of water are all taken to be fast.", "barriers_and_rates": "The barrier is the largest rise in free energy along the path, from the separate reactants, their complex, or any intermediate that is reached before that rise's top. B3LYP-D4, with estimated thermal terms, judges which minima off the path are so reached. But where such a minimum seemed deep enough to raise the barrier, and its way in lay within about 30 kJ/mol of that top, ωB97M-V at 25 °C settles it for all methods. Every method's barrier is along the path that is lowest by ωB97M-V, which needn't be its own lowest. Rates are Eyring's, with no tunnelling or recrossing. The continuum is that of pure water at 25 °C at every temperature, which is a rough stand-in for a hot or concentrated bath, and its own entropy is counted in the energy. Bringing molecules together costs a gas's entropy here, so a barrier from the separate reactants probably grows too fast with temperature, by roughly 15 kJ/mol in 100 K, and these rates give no reliable activation energy."}, "known_errors": "These calculations missed their check against measurements, in every method. On 31 measured rates of molecules in water, ωB97M-V's barriers are 13 kJ/mol (17%) off on average, which is over a hundredfold in rate. It orders 49 of 53 clearly different pairs of molecules' rates rightly, but its differences are about as far off as the measured ones are large. Against 19 etch rates of Si, Ge and their compounds, each taken as one site's barrier, it's 27 kJ/mol (30%) off, and orders only 16 of 21 clear pairs rightly, so it doesn't predict selectivities. Its 22 activation energies are 30 kJ/mol (51%) too low on average. No molecule tested an oxidation, fluoride's attack on Si, or any bond of Si or Ge but Si–O, and nothing tested HfO₂, ZrO₂, a low-k film or any III–V compound but AlN. For Si–O bonds, ωB97M-V's barriers are 13 kJ/mol (19%) too high on average for four methylsiloxanes with H₃O⁺ and OH⁻, but 30 (30%) too low against six etch rates of silica. In our own tests, three new searches in place of the one, with an earlier and less thorough way of following them up, moved 102 barriers by 4 kJ/mol (6%) on average, 13 of them by over 10, and by at most 26. Converging and vibrating the structures again in a triple-zeta basis on every atom moved 21 smaller cases' barriers by 1.2 kJ/mol (1.4%) on average, and by at most 4. The forces leave out the grid's response. Adding it, on a finer grid, moved 34 structures' free energies by 0.3 kJ/mol on average (0.4% of a typical barrier), and by at most 3.", "separate_reactants": {"about": "The zero of every level is the cluster alone at 1 mol/L, and the etchant together with its waters at 1 mol/L, each in the continuum.", "cluster": {"centre": "Si2", "centre's_charge": 1.85, "centre's_neighbours": [{"atoms": "Si2–O7", "group": "O(Si), which leaves", "length_ang": 1.66, "bond_order": 0.65, "charge": -1.03, "hydrogen_bonds_accepted": 0}, {"atoms": "Si2–O1", "group": "O", "length_ang": 1.563, "bond_order": 1.13, "charge": -1.21, "hydrogen_bonds_accepted": 0, "angle_from_the_leaving_atom": 115}, {"atoms": "Si2–O3", "group": "O(Si)", "length_ang": 1.662, "bond_order": 0.65, "charge": -1.03, "hydrogen_bonds_accepted": 0, "angle_from_the_leaving_atom": 105}, {"atoms": "Si2–O5", "group": "O(Si)", "length_ang": 1.666, "bond_order": 0.63, "charge": -1.03, "hydrogen_bonds_accepted": 0, "angle_from_the_leaving_atom": 103}], "highest_filled_eV": -9.798, "lowest_empty_eV": 0.889}, "etchant_with_its_waters": {"molecules": "HF + 3 H₂O", "highest_filled_eV": -11.694}}, "mechanism": "associative: the centre takes a new group, and the bond breaks afterwards", "lowest_path_found": [{"point": "the reactants' complex", "molecules": "Si₄H₁₀O₄ + F⁻ + 3 H₂O", "free_energy_at_25_C_kJ_per_mol": {"ωB97M-V": -31.7, "PBE0-D3(BJ)": -33.5, "r²SCAN-D4": -34.9, "LC-ωPBE-D3(BJ)": -34.8, "ωB97M-V in C-PCM": -41.5}, "energy_without_thermal_terms_by_ωB97M-V_kJ_per_mol": -90.7, "centre": "Si2", "centre's_charge": 1.93, "centre's_neighbours": [{"atoms": "Si2–O7", "group": "O(Si), which leaves", "length_ang": 1.623, "bond_order": 0.72, "charge": -1.01, "hydrogen_bonds_accepted": 0}, {"atoms": "Si2–O1", "group": "OH", "length_ang": 1.608, "bond_order": 0.83, "charge": -0.95, "hydrogen_bonds_accepted": 0, "angle_from_the_leaving_atom": 112}, {"atoms": "Si2–O3", "group": "O(Si)", "length_ang": 1.643, "bond_order": 0.68, "charge": -1.01, "hydrogen_bonds_accepted": 1, "angle_from_the_leaving_atom": 107}, {"atoms": "Si2–O5", "group": "O(Si)", "length_ang": 1.625, "bond_order": 0.72, "charge": -1.01, "hydrogen_bonds_accepted": 0, "angle_from_the_leaving_atom": 110}]}, {"point": "saddle 1", "what": "Between the two ends of its descents, Si2–F9 forms.", "unstable_mode_per_cm": "117i", "that_mode_mostly_changes": ["Si2–F9"], "free_energy_at_25_C_kJ_per_mol": {"ωB97M-V": -13.5, "PBE0-D3(BJ)": -3.2, "r²SCAN-D4": -10.3, "LC-ωPBE-D3(BJ)": -8.3, "ωB97M-V in C-PCM": -23.8}, "energy_without_thermal_terms_by_ωB97M-V_kJ_per_mol": -78.8, "centre": "Si2", "centre's_charge": 1.9, "centre's_neighbours": [{"atoms": "Si2–O7", "group": "O(Si), which leaves", "length_ang": 1.639, "bond_order": 0.7, "charge": -1.01, "hydrogen_bonds_accepted": 0}, {"atoms": "Si2–O1", "group": "OH", "length_ang": 1.654, "bond_order": 0.72, "charge": -0.88, "hydrogen_bonds_accepted": 1, "angle_from_the_leaving_atom": 119}, {"atoms": "Si2–O3", "group": "O(Si)", "length_ang": 1.662, "bond_order": 0.66, "charge": -1.03, "hydrogen_bonds_accepted": 0, "angle_from_the_leaving_atom": 100}, {"atoms": "Si2–O5", "group": "O(Si)", "length_ang": 1.635, "bond_order": 0.72, "charge": -1.01, "hydrogen_bonds_accepted": 0, "angle_from_the_leaving_atom": 116}, {"atoms": "Si2–F9", "group": "F", "length_ang": 2.265, "bond_order": 0.18, "charge": -0.67, "hydrogen_bonds_accepted": 1, "angle_from_the_leaving_atom": 81}]}, {"point": "intermediate 1", "what": "an adduct", "molecules": "Si₄H₁₀O₄F⁻ + 3 H₂O", "free_energy_at_25_C_kJ_per_mol": {"ωB97M-V": -29.5, "PBE0-D3(BJ)": -21.2, "r²SCAN-D4": -26.7, "LC-ωPBE-D3(BJ)": -26.9, "ωB97M-V in C-PCM": -41.8}, "energy_without_thermal_terms_by_ωB97M-V_kJ_per_mol": -97.5, "centre": "Si2", "centre's_charge": 1.9, "centre's_neighbours": [{"atoms": "Si2–O7", "group": "O(Si), which leaves", "length_ang": 1.766, "bond_order": 0.52, "charge": -1.01, "hydrogen_bonds_accepted": 1}, {"atoms": "Si2–O1", "group": "OH", "length_ang": 1.685, "bond_order": 0.68, "charge": -0.88, "hydrogen_bonds_accepted": 1, "angle_from_the_leaving_atom": 89}, {"atoms": "Si2–O3", "group": "O(Si)", "length_ang": 1.674, "bond_order": 0.65, "charge": -1.01, "hydrogen_bonds_accepted": 0, "angle_from_the_leaving_atom": 90}, {"atoms": "Si2–O5", "group": "O(Si)", "length_ang": 1.671, "bond_order": 0.67, "charge": -1.02, "hydrogen_bonds_accepted": 0, "angle_from_the_leaving_atom": 92}, {"atoms": "Si2–F9", "group": "F", "length_ang": 1.744, "bond_order": 0.47, "charge": -0.65, "hydrogen_bonds_accepted": 0, "angle_from_the_leaving_atom": 178}]}, {"point": "saddle 2", "what": "Between the two ends of its descents, Si2–O7 breaks.", "unstable_mode_per_cm": "135i", "that_mode_mostly_changes": ["Si2–O7"], "free_energy_at_25_C_kJ_per_mol": {"ωB97M-V": 18.5, "PBE0-D3(BJ)": 21.6, "r²SCAN-D4": 13.8, "LC-ωPBE-D3(BJ)": 22.3, "ωB97M-V in C-PCM": 2.6}, "energy_without_thermal_terms_by_ωB97M-V_kJ_per_mol": -45.1, "centre": "Si2", "centre's_charge": 1.95, "centre's_neighbours": [{"atoms": "Si2–O7", "group": "O(Si), which leaves", "length_ang": 2.441, "bond_order": 0.17, "charge": -1.03, "hydrogen_bonds_accepted": 2}, {"atoms": "Si2–O1", "group": "OH", "length_ang": 1.622, "bond_order": 0.81, "charge": -0.92, "hydrogen_bonds_accepted": 0, "angle_from_the_leaving_atom": 82}, {"atoms": "Si2–O3", "group": "O(Si)", "length_ang": 1.626, "bond_order": 0.72, "charge": -1.01, "hydrogen_bonds_accepted": 0, "angle_from_the_leaving_atom": 81}, {"atoms": "Si2–O5", "group": "O(Si)", "length_ang": 1.63, "bond_order": 0.7, "charge": -1.01, "hydrogen_bonds_accepted": 0, "angle_from_the_leaving_atom": 81}, {"atoms": "Si2–F9", "group": "F", "length_ang": 1.652, "bond_order": 0.56, "charge": -0.62, "hydrogen_bonds_accepted": 0, "angle_from_the_leaving_atom": 179}]}, {"point": "the products' complex", "molecules": "Si₃H₆O₃F⁻ + SiH₄O + 3 H₂O", "free_energy_at_25_C_kJ_per_mol": {"ωB97M-V": -22.0, "PBE0-D3(BJ)": -24.9, "r²SCAN-D4": -25.4, "LC-ωPBE-D3(BJ)": -23.2, "ωB97M-V in C-PCM": -31.2}, "energy_without_thermal_terms_by_ωB97M-V_kJ_per_mol": -76.8, "centre": "Si2", "centre's_charge": 1.94, "centre's_neighbours": [{"atoms": "Si2–O7", "group": "OH(Si), which leaves", "length_ang": 3.595, "bond_order": 0, "charge": -0.93, "hydrogen_bonds_accepted": 1}, {"atoms": "Si2–O1", "group": "O", "length_ang": 1.58, "bond_order": 0.94, "charge": -1.03, "hydrogen_bonds_accepted": 3}, {"atoms": "Si2–O3", "group": "O(Si)", "length_ang": 1.632, "bond_order": 0.71, "charge": -1.02, "hydrogen_bonds_accepted": 0}, {"atoms": "Si2–O5", "group": "O(Si)", "length_ang": 1.629, "bond_order": 0.71, "charge": -1.02, "hydrogen_bonds_accepted": 0}, {"atoms": "Si2–F9", "group": "F", "length_ang": 1.623, "bond_order": 0.6, "charge": -0.59, "hydrogen_bonds_accepted": 0}]}], "barrier": {"at_25_C_kJ_per_mol": {"ωB97M-V": 50.2, "PBE0-D3(BJ)": 55.1, "r²SCAN-D4": 48.6, "LC-ωPBE-D3(BJ)": 57.1, "ωB97M-V in C-PCM": 44.4}, "range_over_the_methods_kJ_per_mol": 12.7, "that_range_as_percent_of_ωB97M-V's_barrier": 25, "by_ωB97M-V_it_runs": "from the reactants' complex to saddle 2", "its_parts_by_ωB97M-V_kJ_per_mol": {"energy_in_a_vacuum": 9.4, "the_continuum": 36.2, "zero_point_energy": -0.3, "thermal_enthalpy": -3.7, "minus_T_times_entropy": 8.5}, "the_same_rise_by_the_structures'_B3LYP-D4_kJ_per_mol": 65.5}, "rates": [{"celsius": 25, "barrier_by_ωB97M-V_kJ_per_mol": 50.2, "log10_of_the_rate_per_second_with_1_mol_per_L_of_etchant": {"ωB97M-V": 4.0, "PBE0-D3(BJ)": 3.1, "r²SCAN-D4": 4.3, "LC-ωPBE-D3(BJ)": 2.8, "ωB97M-V in C-PCM": 5.0}, "log10_of_the_dilute_rate_constant_from_the_separate_reactants_by_ωB97M-V_L_per_mol_s": 9.6}, {"celsius": 80, "barrier_by_ωB97M-V_kJ_per_mol": 51.1, "log10_of_the_rate_per_second_with_1_mol_per_L_of_etchant": {"ωB97M-V": 5.3, "PBE0-D3(BJ)": 4.6, "r²SCAN-D4": 5.5, "LC-ωPBE-D3(BJ)": 4.3, "ωB97M-V in C-PCM": 6.2}}], "net_reaction": {"about": "That bond's reaction with the neutral reagent, between separate molecules in the continuum with no explicit water, each at 1 mol/L but for water, which is pure. Against eight measured equilibria, ωB97M-V's net reactions are 28 kJ/mol (109%) too favourable for the four in which HF replaces a borate's OH, and 6 (47%) off on average for the rest. Against the NBS tables (Wagman et al., J. Phys. Chem. Ref. Data 11, Suppl. 2, 1982), ωB97M-V in SMD hydrates a lone HF 14 kJ/mol (43%) too weakly, and a water 4 kJ/mol (16%) too strongly, which by itself makes the side with HF too high.", "smiles": "F + [O-][Si](O[SiH3])(O[SiH3])O[SiH3] >> O[SiH3] + [O-][Si](F)(O[SiH3])O[SiH3]", "free_energy_at_25_C_kJ_per_mol": {"ωB97M-V": -36.9, "PBE0-D3(BJ)": -34.9, "r²SCAN-D4": -39.2, "LC-ωPBE-D3(BJ)": -33.4, "CCSD(T)": -36.3, "ωB97M-V in C-PCM": -35.6}, "energy_without_thermal_terms_by_ωB97M-V_kJ_per_mol": -31.2}, "starts_in_the_search": 9598, "series": ["Si(OSiH₃)₂R–OSiH₃, in which what changes is the group R on the centre", "Si(OSiH₃)₂(O⁻)–OSiH₃ with each etchant"], "structures_ang": {"the separate cluster": ["O -0.951 -1.653 2.028", "Si -0.443 -0.496 1.109", "O -1.613 0.626 0.743", "Si -1.959 1.651 -0.491", "O 0.141 -0.970 -0.378", "Si 0.017 -2.242 -1.405", "O 0.812 0.387 1.742", "Si 2.235 1.017 1.222", "H -2.246 0.897 -1.738", "H -3.155 2.440 -0.113", "H -0.825 2.576 -0.747", "H 0.744 -1.900 -2.650", "H 0.616 -3.464 -0.810", "H -1.405 -2.522 -1.732", "H 2.035 1.867 0.020", "H 3.200 -0.060 0.885", "H 2.796 1.846 2.315"], "the reactants' complex": ["O 2.021 -0.564 -0.589", "Si 0.619 -0.931 0.107", "O 0.087 0.270 1.094", "Si 0.348 0.845 2.627", "O 0.852 -2.271 0.996", "Si 0.190 -3.625 1.661", "O -0.553 -1.187 -0.987", "Si -2.151 -1.306 -1.365", "F 2.264 1.616 -1.747", "O -1.330 2.313 -0.475", "O -0.067 1.808 -2.882", "O 1.391 3.413 0.011", "H 1.788 1.131 2.824", "H -0.097 -0.167 3.615", "H -0.448 2.082 2.772", "H -1.116 -3.910 1.019", "H -0.005 -3.409 3.114", "H 1.117 -4.758 1.443", "H -2.413 -0.486 -2.570", "H -2.979 -0.822 -0.234", "H -2.472 -2.724 -1.647", "H 2.133 0.334 -1.070", "H -0.282 0.949 -3.272", "H -1.004 1.593 0.093", "H 0.853 1.704 -2.508", "H -0.954 2.107 -1.365", "H 1.774 2.759 -0.625", "H 0.433 3.235 -0.041"], "saddle 1": ["O 0.992 -1.108 0.895", "Si 0.323 -0.983 -0.613", "O 1.690 -1.312 -1.500", "Si 2.547 -0.549 -2.670", "O -0.670 -2.194 -1.083", "Si -2.164 -2.740 -0.634", "O -0.041 0.508 -1.187", "Si -1.297 1.573 -1.085", "F -1.473 -0.522 0.688", "O 2.759 1.043 1.460", "O 0.695 2.662 2.433", "O -1.364 0.903 2.832", "H 3.091 0.744 -2.184", "H 1.710 -0.292 -3.870", "H 3.674 -1.433 -3.052", "H -2.221 -3.159 0.785", "H -2.372 -3.959 -1.462", "H -3.253 -1.795 -0.962", "H -1.000 2.611 -2.107", "H -2.595 0.953 -1.435", "H -1.372 2.250 0.227", "H 0.328 -0.986 1.591", "H -1.435 0.335 2.011", "H 2.253 0.232 1.251", "H 0.377 3.249 1.730", "H 2.067 1.657 1.798", "H -0.052 2.028 2.584", "H -1.196 0.284 3.558"], "intermediate 1": ["O -0.506 0.832 1.658", "Si -0.614 -0.711 0.990", "O 0.715 -1.728 0.924", "Si 1.357 -2.871 1.912", "O -2.081 -1.273 0.420", "Si -2.781 -1.279 -1.067", "O -0.181 -0.030 -0.581", "Si 1.052 -0.447 -1.577", "F -1.014 -1.340 2.566", "O 1.393 3.527 -1.220", "O -1.122 2.429 -1.230", "O 1.871 2.254 1.257", "H 0.408 -3.986 2.157", "H 1.781 -2.299 3.215", "H 2.554 -3.412 1.223", "H -3.121 0.088 -1.530", "H -1.930 -1.941 -2.086", "H -4.041 -2.054 -0.939", "H 0.925 0.405 -2.789", "H 0.987 -1.865 -2.014", "H 2.390 -0.193 -0.985", "H -0.713 0.846 2.603", "H 1.870 3.113 -1.955", "H 0.469 3.176 -1.289", "H -1.616 2.787 -0.477", "H -0.853 1.518 -0.948", "H 1.767 2.699 0.388", "H 1.033 1.756 1.377"], "saddle 2": ["O 2.287 -0.123 0.081", "Si 1.210 -0.088 -1.131", "O 0.364 1.276 -1.394", "Si -1.042 1.961 -1.897", "O 0.479 -1.476 -1.575", "Si 0.085 -2.429 -2.857", "O -0.383 -0.290 0.707", "Si -1.759 -1.083 0.424", "F 2.298 0.058 -2.366", "O -0.243 2.074 1.815", "O 1.373 -1.008 2.498", "O 1.267 1.397 3.972", "H -0.725 3.324 -2.385", "H -1.631 1.163 -3.000", "H -2.014 2.056 -0.785", "H 1.283 -3.164 -3.334", "H -0.941 -3.395 -2.405", "H -0.456 -1.603 -3.963", "H -2.825 -0.695 1.401", "H -2.332 -0.818 -0.930", "H -1.617 -2.567 0.535", "H 2.013 -0.405 0.988", "H 1.402 -0.253 3.125", "H 0.285 2.625 1.219", "H 0.567 -0.819 1.930", "H -0.324 1.180 1.347", "H 0.691 1.382 4.751", "H 0.691 1.719 3.230"], "the products' complex": ["O 0.232 -0.570 -1.035", "Si 0.127 -1.699 0.066", "O 0.966 -1.382 1.428", "Si 2.065 -0.386 2.146", "O -1.395 -2.082 0.502", "Si -2.986 -1.664 0.456", "O -0.245 1.856 -0.319", "Si -1.268 2.101 0.948", "F 0.746 -3.096 -0.479", "O 2.471 2.507 -0.629", "O 2.677 0.042 -1.974", "O -1.474 -0.605 -3.116", "H 3.305 -0.323 1.338", "H 2.368 -0.944 3.484", "H 1.502 0.976 2.293", "H -3.469 -1.446 1.839", "H -3.752 -2.767 -0.171", "H -3.167 -0.421 -0.334", "H -0.724 3.194 1.790", "H -1.395 0.864 1.762", "H -2.623 2.492 0.478", "H -0.078 0.898 -0.624", "H 1.776 -0.231 -1.648", "H 2.676 1.672 -1.106", "H 3.292 -0.573 -1.548", "H 1.513 2.412 -0.441", "H -2.293 -0.230 -2.762", "H -0.844 -0.595 -2.346"]}, "run_times": ["search by a learned potential (OrbMol-v2) plus a model of solvation (28 atoms): 1,035 s on 32 vCPUs (Intel Xeon).", "convergence of saddles, with the descents to their ends, by B3LYP-D4 in C-PCM water, in PySCF, 2 runs (28 atoms): 624 to 816 s each on 16 vCPUs (AMD EPYC).", "relaxation of the lowest candidates by B3LYP-D4 in C-PCM water, in PySCF, 3 runs (28 atoms): 498 to 683 s each on 16 vCPUs (Intel Xeon).", "vibrations by B3LYP-D4 in C-PCM water, in PySCF, 5 runs (28 atoms): 578 to 829 s each on 32 vCPUs (AMD EPYC, Intel Xeon).", "search by a learned potential (OrbMol-v2) plus a model of solvation, 3 runs (11 to 17 atoms): 137 to 238 s each on 16 vCPUs (AMD EPYC).", "relaxation of the lowest candidates by B3LYP-D4 in C-PCM water, in PySCF (17 atoms): 194 s on 8 vCPUs (AMD EPYC).", "vibrations by B3LYP-D4 in C-PCM water, in PySCF, 2 runs (13 to 17 atoms): 131 to 347 s each on 16 vCPUs (AMD EPYC).", "relaxation of the lowest candidates by B3LYP-D4 in C-PCM water, in PySCF, 4 runs (2 to 13 atoms): 12 to 177 s each on 4 vCPUs (AMD EPYC).", "vibrations by B3LYP-D4 in C-PCM water, in PySCF, 3 runs (2 to 11 atoms): 7 to 113 s each on 4 vCPUs (AMD EPYC).", "search by a learned potential (OrbMol-v2) plus a model of solvation, 2 runs (2 to 6 atoms): 11 to 18 s each on 4 vCPUs (AMD EPYC).", "def2-TZVPD single points in PySCF, in four functionals in SMD water, and in ωB97M-V also in C-PCM and a vacuum, 5 runs (28 atoms): 565 to 743 s each on 8 vCPUs (AMD EPYC, Intel Xeon).", "def2-TZVPD single points in PySCF, in four functionals in SMD water, and in ωB97M-V also in C-PCM and a vacuum, 5 runs (2 to 17 atoms): 11 to 318 s each on 4 vCPUs (AMD EPYC)."]}